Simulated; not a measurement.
{"formula": "BaCuBSe3", "space_group": "C2/m", "property": "spin–orbit splittings at the band edges", "method": {"name": "r²SCAN with spin–orbit coupling", "program": "dft", "known_error": "In our tests on 11 semiconductors with no atom heavier than tellurium, r²SCAN's split-off energies were typically 5% under the measured ones (in Carrier and Wei, arXiv:cond-mat/0403409), while its gaps are usually too narrow, and its spin splittings have had only one test against measurement (Sakano et al., arXiv:1205.3005)."}, "notes": ["The bands, and so the gap, were made self-consistent with spin–orbit coupling, with no atom moved.", "The crystal has an inversion, which with time reversal keeps every level twofold, so no band's spins are split.", "Coordinates of k are in the reciprocal axes of the conventional cell.", "The remaining notes are on the crystal's structure and ground state.", "r²SCAN+rVV10 puts Cu's and Ag's filled d levels too high, so such a compound's gap is typically 0.6 to 1.1 eV too narrow, and can close."], "structure": {"cell": {"a": 11.846, "b": 6.871, "c": 8.012, "beta": 116.93}, "sites": [["Ba", "4i", 0.2052, 0, 0.7241], ["Cu", "4g", 0, 0.1913, 0], ["B", "4i", 0.4546, 0, 0.2543], ["Se", "4i", 0.2742, 0, 0.1712], ["Se", "8j", 0.053, 0.255, 0.3061]], "relaxed_in": "r²SCAN+rVV10", "starting_structure": "a calculated one from the Alexandria database"}, "values": {"r²SCAN_gap_without_the_coupling_eV": 0.98, "r²SCAN_gap_with_the_coupling_eV": 0.97, "valence_top_at": "near k = (0.5, 0, −0.21)", "conduction_bottom_at": "near k = (0.36, 0, −0.19)", "valence_spin_splitting_meV": 0, "valence_spin_splitting_coefficient_α_eV_Å": 0, "conduction_spin_splitting_meV": 0, "conduction_spin_splitting_coefficient_α_eV_Å": 0}, "ground_state": {"method": "r²SCAN+rVV10", "program": "dft", "energy_above_hull_meV_per_atom": 83, "magnetic_order": "none"}, "notes_on_the_results": {"notes": ["Without the coupling, neither edge is a threefold level that lies clear of the other bands, so no split-off energy is given."]}, "run_times": {"this_property": ["r²SCAN single point, 2 runs (12 atoms): 11 s (36 k-points) and 36 s (144 k-points) on 4 vCPUs.", "r²SCAN single point with band energies, 2 runs (12 atoms, 80 k-points): 9 s (bands at 43 k-points) and 18 s (bands at 131 k-points) on 16 vCPUs (AMD EPYC).", "r²SCAN single point with band energies (12 atoms, 80 k-points, bands at 11 k-points): 23 s on 4 vCPUs (Intel Xeon).", "r²SCAN+SOC single point with band energies (12 atoms, 60 k-points, with a search for the band edges over many further k-points): 27 s on 16 vCPUs (AMD EPYC).", "Together these used 19 vCPU-minutes."]}}